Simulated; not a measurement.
{"formula": "SrCaPd2Al4", "space_group": "Amm2", "property": "plasma frequency and Fermi velocity", "method": {"name": "r²SCAN", "program": "The DFT code and BoltzTraP2 26.3.1", "known_error": "In our tests on 28 metals, its plasma frequencies missed the measured ones by 13% in the median and were mostly too high, most of all in the magnets Fe and FeSn, at 1.7 and 2.6 times the measured."}, "notes": ["BoltzTraP2 interpolated the bands from 3860 irreducible k-points. The sums over the Fermi surface are at 300 K, without spin–orbit coupling. The plasma frequency is Drude's, unscreened. All electrons are taken to have one mean free path λ, which isn't calculated. Correlations that make electrons heavier are left out."], "values": {"plasma_frequency_eV": 4.56, "rms_fermi_velocity_1e5_m_per_s": 6.31, "resistivity_times_mean_free_path_1e-16_ohm_m2": 16.0, "lowest_plasma_frequency_eV": 3.8, "highest_plasma_frequency_eV": 4.98, "resistivity_times_mean_free_path_along_best_axis_1e-16_ohm_m2": 14.1, "resistivity_times_mean_free_path_along_worst_axis_1e-16_ohm_m2": 20.4}, "structure": {"cell": {"a": 7.379, "b": 4.231, "c": 10.954}, "sites": [["Sr", "2a", 0, 0, 0], ["Ca", "2b", 0.5, 0, 0.0995], ["Pd", "2a", 0, 0, 0.2722], ["Pd", "2b", 0.5, 0, 0.8285], ["Al", "4c", 0.1934, 0, 0.7234], ["Al", "4c", 0.3132, 0, 0.3729]], "relaxed_in": "r²SCAN", "starting_structure": "a calculated one from the Open Quantum Materials Database"}, "ground_state": {"method": "r²SCAN", "program": "dft", "energy_above_hull_meV_per_atom": 12, "magnetic_order": "none"}, "notes_on_the_results": {"notes": ["The plasma frequency is 4.98 eV along a, 4.81 along b and 3.80 along c, with a root mean square of 4.56. On their own k-mesh, these sums have 0.43 states per eV and atom at the Fermi level.", "The resistivity times λ is 14.1 × 10⁻¹⁶ Ω m² along a, 14.8 along b and 20.4 along c, with a harmonic mean of 16.0."]}, "run_times": {"this_property": ["r²SCAN single point with band energies (8 atoms, 300 k-points, bands at 102 k-points): 26 s on 4 vCPUs (AMD EPYC).", "r²SCAN single point with band energies, 9 runs (8 atoms, 300 k-points): from 11 s (bands at 228 k-points) to 39 s (bands at 1,930 k-points) on 16 vCPUs (AMD EPYC), summing to 3.2 min.", "BoltzTraP2, band interpolation and Boltzmann transport, 4 runs (8 atoms, 5 bands): from 8 s (505 irreducible k-points) to 24 s (1,446 irreducible k-points) on 4 vCPUs (AMD EPYC), summing to 52 s.", "BoltzTraP2, band interpolation and Boltzmann transport (8 atoms, 5 bands, 3,860 irreducible k-points): 71 s on 32 vCPUs (Intel Xeon).", "Together these used 95 vCPU-minutes."]}}